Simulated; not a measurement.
{"step": "Zr(C2H5)CpCl2* + H* → ZrCpCl2* + C2H6*", "abbreviations": {"Cp": "cyclopentadienyl, C5H5"}, "face": "D0₂₃-ZrAl₃(110)", "about": "Part of a network of reactions for the thermal atomic layer deposition of ZrAl3 on itself. The slab was cut from the crystal at rev-vdW-DF2's lattice (a = 4.007, c = 17.296 Å), and is 8.6 Å thick, with its lowest 57% of atoms held and Al outermost. In rev-vdW-DF2 it had the lowest surface energy of 26 endings of 5 low-index faces that aren't polar, each in its smallest cell, at chemical potentials midway between those of the film's equilibria with its two neighbouring solids. In rev-vdW-DF2's tests of this slab with Cl, CO and an adatom, a finer k-mesh than the energies' moved an energy of adsorption by up to 0.03 eV (1.9%), a wider cell (where the site was the same) by 0.01 eV (0.7%), and more held layers by 0.05 eV (3.6%), where the percentages are of those energies' mean size. The film is taken to be this form of the crystal, though it may grow in another, or be amorphous.", "method": "Plane-wave PAW DFT in our DFT code. rev-vdW-DF2 made the structures and vibrations, from starts that learned potentials proposed, and r²SCAN+rVV10, optB88-vdW and RPBE are single points on those structures. optB88-vdW is close kin to rev-vdW-DF2, so their agreement shows little, and RPBE has no dispersion, so it binds large fragments too weakly. A star marks what is adsorbed. Each fragment is alone in its cell on a clean face, where a film that grows is crowded and rough. Energies are electronic, with no zero-point energy unless they say so. The slab is Al110Zr30, with its lowest 80 atoms held, in a cell of 2.45 nm² by 27.5 Å, with a dipole correction. Its k-mesh is 2×2 shifted for structures and 2×2 shifted for energies, which are extrapolated from a Gaussian smearing of 0.2 eV. Each energy had a search for lower electronic states. rev-vdW-DF2's also tested for a magnet, and the other methods have spin only where it found one. Wavenumbers are with the slab held still, so by the reduced mass the stretch of a bond to one of its atoms is too low, by up to about half where that atom is much the lighter. Reactants and products are each at their lowest found, and apart, from runs that aren't among those timed here. Atoms count as bonded within 1.22 times the sum of their covalent radii plus 0.1 Å, and hollows of different stacking aren't told apart.", "search": "The learned potential PET-MAD began 18 scans and 40 guesses with the bonds half made, and refined the lowest, which it also tried at 24 other places. Another learned potential climbed from 32 copies of the lowest tops. A second search began from a low pose of Zr(C2H5)CpCl2* that DFT had relaxed. DFT tried 4 of the lowest paths, and a lower one may exist. Moves between sites and conformers are taken to be faster than the step. One calculator jumped between all these structures, which is the likely cause of any warning on its trajectory's energy.", "known_errors": ["Against 15 barriers of small molecules on Ru, Rh, Ir and NiAl, derived from measurements (three are those of functionals that match molecular beams, one of them RPBE), the mean absolute error was 0.41 eV (46% of the mean size) in rev-vdW-DF2, 0.50 (55%) in r²SCAN+rVV10, 0.35 (39%) in optB88-vdW and 0.16 (18%) in RPBE. On average rev-vdW-DF2 put the 7 from the gas 0.56 eV (77%) too low, the 5 splittings on the surface 0.29 eV (31%) too low and the 3 recombinations 0.28 eV (22%) too high. In rev-vdW-DF2, 29 differences between them of over 0.2 eV (0.87 on average) were 58% off, and 86% had the right sign. So rev-vdW-DF2 missed our pass mark (0.2 eV and 25%, with differences under 50% off and 85% right in sign). RPBE met it. Trends between faces are barely tested. No measured case had a halogen, a precursor or a large ligand, or was on Mo or a silicide.", "In all 26 whole reactions that were checked against tabulated enthalpies (of metal halides, carbonyls and RuO₄), all four methods put the way from the gaseous precursor to the film too far uphill, by a mean 1.6 to 1.9 eV a molecule (47% to 57% of the mean size). Their spread doesn't show this error, and how it's shared among the steps is unknown.", "A random 162 steps were searched again on PET-MAD alone, about three times as hard and from another seed. In rev-vdW-DF2 its top was over 0.1 eV lower (about 14% of a typical barrier) in 24, and that much higher in 11. Only 10 of the lower ones were converged saddles that lead to the products, and those were at most 0.5 eV lower.", "As a test of the program alone, VASP made r²SCAN+rVV10 single points on the same structures for 1099 steps of smaller fragments without spin. Its barriers differed from our DFT code's by a mean 0.004 eV (0.6% of their mean size), and by at most 0.03."], "outcome": "The top is a saddle that was converged on DFT's forces, with a negative curvature along its mode. DFT relaxations from its two sides gave the structures before and after it. Those could stop at 0.05 eV/Å, so either may be a shelf and no true minimum.", "top_above_the_reactants_eV": {"rev-vdW-DF2": 0.69, "r²SCAN+rVV10": 0.77, "optB88-vdW": 0.71, "RPBE": 0.63, "range": "0.14 eV, 20% of their mean size (0.08 eV without RPBE)"}, "reaction_energy_eV": {"rev-vdW-DF2": -0.69, "r²SCAN+rVV10": -0.65, "optB88-vdW": -0.68, "RPBE": -1.2, "range": "0.55 eV, 68% of their mean size (0.04 eV without RPBE)", "signs": "agree"}, "rates": {"about": "By transition-state theory, at kT/h over the highest in free energy of the top and the two sides, with no tunnelling, diffusion or count of equivalent paths. Where two fragments meet, a constant is per site, and is to be multiplied by both coverages. The adsorbate's atoms vibrate harmonically on a rigid slab, with imaginary modes and those under 50 cm⁻¹ raised to that, which understates the entropy of what is loosely bound.", "°C": [200, 300, 400], "forward": {"rev-vdW-DF2_zero_point_change_to_the_top_eV": 0.02, "rev-vdW-DF2_prefactor_over_the_top_at_300_°C_per_s": "6.2e+12", "log10_rate_constant_per_s": {"rev-vdW-DF2": [5.2, 6.5, 7.5], "r²SCAN+rVV10": [4.4, 5.9, 6.9], "optB88-vdW": [5.1, 6.4, 7.4], "RPBE": [5.9, 7.1, 8.0], "range": [1.5, 1.2, 1.1], "range_without_RPBE": [0.8, 0.6, 0.6]}}, "backward": {"rev-vdW-DF2_zero_point_change_to_the_top_eV": -0.12, "rev-vdW-DF2_prefactor_over_the_top_at_300_°C_per_s": "1.2e+10", "log10_rate_constant_per_s": {"rev-vdW-DF2": [-3.4, -1.1, 0.6], "r²SCAN+rVV10": [-3.8, -1.4, 0.3], "optB88-vdW": [-3.4, -1.1, 0.6], "RPBE": [-8.1, -4.9, -2.7], "range": [4.7, 3.8, 3.3], "range_without_RPBE": [0.4, 0.3, 0.3]}}}, "in_rev-vdW-DF2": {"apart": {"Zr(C2H5)CpCl2*": "Zr to 4 Al and 1 Zr; C to 1 Al; Cl to 1 Al (×2)", "H*": "H to 2 Al", "ZrCpCl2*": "Zr to 5 Al; Cl to 1 Al (×2)", "C2H6*": "no bond to the slab"}, "along_the_path": {"before": {"eV_against_the_top_on_the_structures_mesh": -0.33, "parting_Zr1–C2_Å": 2.32, "forming_C2–H21_Å": 2.31, "bonded": "Zr to 3 Al and 1 Zr; Cl to 1 Al (×2); H to 1 Al"}, "top": {"eV_against_the_top_on_the_structures_mesh": 0.0, "parting_Zr1–C2_Å": 2.53, "forming_C2–H21_Å": 1.53, "bonded": "Zr to 3 Al and 1 Zr; Cl to 1 Al (×2); H to 1 Al"}, "after": {"eV_against_the_top_on_the_structures_mesh": -1.13, "parting_Zr1–C2_Å": 5.17, "forming_C2–H21_Å": 1.1, "bonded": "Zr to 4 Al and 1 Zr; Cl to 1 Al (×2)"}}, "at_the_top": {"bonds_to_the_slab_Å": {"Zr1–Al(s)": [2.92, 3.26, 3.45], "Zr1–Zr(s)": [3.56], "Cl19–Al(s)": [2.28], "Cl20–Al(s)": [2.35], "H21–Al(s)": [1.91]}, "own_bonds_Å": {"Zr1–C2": 2.53, "C2–C5": 1.52, "Zr1–C9": 2.47, "Zr1–C11": 2.54, "C9–C11": 1.42, "Zr1–C13": 2.6, "C11–C13": 1.42, "Zr1–C15": 2.56, "C13–C15": 1.42, "Zr1–C17": 2.48, "C9–C17": 1.42, "C15–C17": 1.42, "Zr1–Cl19": 2.84, "Zr1–Cl20": 2.66, "Zr1–H21": 1.93}, "bader_charge_e": -1.17, "bader_charges_e": {"Zr1": 1.67, "C2": -0.24, "C5": 0.02, "C9": -0.14, "C11": -0.14, "C13": -0.2, "C15": -0.12, "C17": -0.16, "Cl19": -0.82, "Cl20": -0.8}, "work_function_eV": {"clean": 4.21, "with_it": 4.02}, "d_band_centre_of_the_bonded_atoms_when_clean_eV": 1.24, "largest_move_of_a_slab_atom_Å": 0.18, "wavenumbers_cm-1": "852i 41 48 50 72 81 109 127 134 136 155 174 186 210 222 246 270 272 283 291 315 345 592 594 698 786 792 811 821 829 833 881 896 906 982 993 1007 1029 1042 1057 1118 1141 1209 1241 1354 1359 1365 1397 1415 1420 1428 1437 1580 2855 2925 2957 2975 2994 3068 3135 3146 3152 3158", "structure_Å": "Zr1 0.00 0.00 2.05; C2 2.22 -0.99 2.75; H3 1.72 -1.51 3.57; H4 2.45 -1.74 1.97; C5 3.50 -0.33 3.25; H6 4.24 -1.08 3.55; H7 3.97 0.31 2.47; H8 3.32 0.33 4.12; C9 0.59 0.88 4.28; H10 1.24 0.28 4.92; C11 0.99 1.91 3.40; H12 2.01 2.25 3.21; C13 -0.18 2.48 2.83; H14 -0.21 3.38 2.22; C15 -1.30 1.78 3.34; H16 -2.34 1.97 3.07; C17 -0.83 0.79 4.24; H18 -1.45 0.09 4.79; Cl19 -2.77 -0.61 2.05; Cl20 -0.30 -2.64 2.20; H21 1.90 0.12 1.74; Zr(s) -0.42 0.02 -1.48; Al(s) -0.58 2.46 -0.01; Al(s) 1.87 1.07 0.08; Al(s) -0.33 -2.64 -0.15; Al(s) -2.82 -1.10 -0.18"}}, "notes": ["Whatever has over nine atoms other than H is in a wider cell than the rest. Each energy is taken against its own cell's clean slab."], "doubts": ["Some of these results are doubtful; see the notes after them."], "notes_on_the_results": {"doubts": ["Zr(C2H5)CpCl2* is 0.16 eV higher in rev-vdW-DF2 in the lowest pose found with no bond past the usual limit."]}, "run_times": ["a search for a fragment's poses with the learned potential PET-MAD (160 atoms): 1,622 s on 16 vCPUs (Intel Xeon).", "a search for a step's saddles with the learned potential PET-MAD, 2 runs (161 atoms): 1,953 to 3,658 s each on 16 vCPUs (AMD EPYC).", "rev-vdW-DF2 search for a saddle and its ends in our DFT code, with the learned potential PET-MAD choosing the steps, 3 runs (161 atoms): 1,030 to 4,328 s each on 16 vCPUs (AMD EPYC, Intel Xeon).", "rev-vdW-DF2 relaxation of a slab in our DFT code (140 atoms): 65 s on 16 vCPUs (AMD EPYC).", "rev-vdW-DF2 single point on a slab in our DFT code, with a search for lower electronic states, 3 runs (140 to 161 atoms): 54 to 1,053 s each on 16 vCPUs (AMD EPYC, Intel Xeon).", "r²SCAN+rVV10 single point on a slab in our DFT code, with a search for lower electronic states, 2 runs (140 to 161 atoms): 318 to 388 s each on 16 vCPUs (Intel Xeon).", "optB88-vdW single point on a slab in our DFT code, with a search for lower electronic states, 2 runs (140 to 161 atoms): 87 to 225 s each on 16 vCPUs (Intel Xeon).", "RPBE single point on a slab in our DFT code, with a search for lower electronic states, 2 runs (140 to 161 atoms): 33 to 49 s each on 16 vCPUs (AMD EPYC).", "searches for saddles and their ends with a learned potential, and not DFT (161 atoms): 26 s on one shared H100.", "rev-vdW-DF2 force constants of an adsorbate by finite differences in our DFT code, 4 runs (161 atoms): 1,026 to 3,509 s each on 16 vCPUs (AMD EPYC, Intel Xeon)."]}